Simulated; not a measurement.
{"film": "amorphous silicon oxycarbide with 9% C and no H", "guest": "Ta", "charge": "+1", "method": "Plane-wave PAW DFT in our DFT code, at Γ, in fixed periodic cells with one added atom of the guest. Many starts were proposed by a learned potential, and r²SCAN found every structure here, with a cutoff of 330 eV, coarse grids and a held total spin. Energies are single points at those structures, with a free spin and the program's search for lower electronic states, in r²SCAN, r²SCAN+rVV10 and PBEsol at 570 eV, and in HSE06 and DD-PBE0 at 510 eV. (The cutoffs are smooth, and the program's warnings quote their upper ends, 10% higher.) Another method may prefer another site, spin or path than r²SCAN's. DD-PBE0 is PBE0 with 1/ε∞ of exact exchange, here 0.39. A full shell with a wide gap was tested for a magnetic state only in r²SCAN. There is no spin–orbit coupling, and no thermal or zero-point term. A cell's highest filled and lowest empty Kohn–Sham levels are given where they lie at the guest, shifted for its images, which can put them outside the gap.", "cells": "The film is modelled by 5 periodic cells, with no surface, which were chosen from 12 for a low energy and a wide gap. Each was built from chosen groups, with no dangling bond, by Wooten, Winer and Weaire's bond switching on our own rough springs, at a chosen 2.3 g/cm³, so its chemistry is assumed, and a deposited film has more defects. The learned potential PET-MAD-S 1.6 then relaxed each, with or without a brief anneal, and kept whichever of 50 or more local disturbances lowered it, and r²SCAN+rVV10 relaxed it to zero stress. This record uses 3 of them.", "check_against_measurements": "This film and charge haven't been checked. In the method's main check, which it missed, singly charged ions' barriers in SiO₂ and As₂Se₃ were about a quarter too low. Six looser comparisons were from 56% too low to 31% too high, and four disputed or doubtful measurements were missed by factors of 2 to 9.", "known_errors": "Cells' barriers scatter by a median 21% of their mean. A missed chain leaves a barrier too high, and a missed site too low. Searched twice as hard from another seed, 11 barriers under 2.8 eV moved by a mean of 7% (37% at worst). Higher ones are usually too high: 11 moved by a mean of 12% (39% at worst), mostly downwards. The RPA, at r²SCAN's structures, differed from 113 full shells' barriers by a mean of 4%, and VASP's r²SCAN from 14 barriers by 1%. In cells four times as large, 9 barriers at charge +1 moved by a mean of 1.4%, and 3 other saddles weren't found again. Real films have rarer and deeper traps, and other defects, than a few small cells do.", "film_alone": {"atoms_in_a_cell": {"Si": 42, "C": 10, "O": 64}, "density_g_per_cm3": 2.38, "r²SCAN_permittivity_at_Γ_as_a_median_of_three_cells": {"static": 4.67, "optical": 2.57}, "gap_at_Γ_eV": {"r²SCAN": 5.34, "r²SCAN+rVV10": 5.29, "PBEsol": 4.69, "HSE06": 6.15, "DD-PBE0": 8.11}}, "definitions": "A cell's barrier is the highest top on the lowest chain of hops found that takes the guest from its lowest site to a site at least 10 Å away, and counts from the lowest site. The search, in r²SCAN, pulled the guest from the low sites in many directions, ran elastic bands between some of them, converged the saddles that mattered, and relaxed to both sides of each. The other methods were run only at the first site and r²SCAN's one or two highest tops, so they can miss their own highest. It's that atom's own barrier, with no field and no other defect. The charge is the whole cell's, and the barrier has no correction for its images. The film's strain energy is that of its atoms as they stand, with the guest taken away, over the untouched film. Its lasting change compares the last site with the first, each emptied and relaxed. Two of the film's atoms count as bonded up to 0.33 Å over their covalent radii's sum, unless both are Si, Ge, B or P and they share two or more N, O or C neighbours. A bond is listed as broken or made only if their distance also changes by over 0.5 Å, and a metal's contacts with metals, Si or Ge aren't listed.", "this_charge's_mean_energy_over_the_stablest_at_mid-gap_eV": {"r²SCAN": 0.0, "HSE06": 0.0}, "mean_barrier_eV": {"r²SCAN": 5.15, "r²SCAN+rVV10": 5.08, "PBEsol": 4.62, "HSE06": 5.27, "DD-PBE0": 5.47}, "methods_spread_percent_of_r²SCAN's": 17, "methods_agree_on_the_cells'_order": true, "rates": {"about": "log₁₀ of the rate a second of such a move, from each method's mean barrier, with an assumed prefactor of 10¹³ a second, no field, and the film and the charge unchanged. An error of 0.2 eV is 1.5 powers of ten at 400 °C.", "100 °C": {"r²SCAN": -56.6, "r²SCAN+rVV10": -55.6, "PBEsol": -49.4, "HSE06": -58.2, "DD-PBE0": -60.9, "r²SCAN's_slowest_and_fastest_cells": [-94.0, -34.4]}, "400 °C": {"r²SCAN": -25.6, "r²SCAN+rVV10": -25.0, "PBEsol": -21.6, "HSE06": -26.5, "DD-PBE0": -28.0, "r²SCAN's_slowest_and_fastest_cells": [-46.3, -13.3]}}, "by_cell": {"cell 1": {"search": "9 paths that a learned potential proposed, 811 pulls (293 of them drawing together atoms of the film that had lost a bond) and 31 bands met 368 sites and 95 converged saddles, in 32,371 force calls, of which the last 4,918 gained little or nothing.", "barrier_eV": {"r²SCAN": 3.51, "r²SCAN+rVV10": 3.46, "PBEsol": 3.2, "HSE06": 3.56, "DD-PBE0": 3.71}, "r²SCAN": {"lowest_site": {"film's_bonds_changed": {"broken": {"Si–O": 3}, "made": {"Si–Si": 1}}, "neighbours_Å": "O 1.71, O 1.86, O 2.11, O 2.48, Si 2.60", "guest's_Bader_charge_e": 2.35, "cell's_moment_μB": 0, "highest_filled_level": {"over_the_film's_valence_edge_eV": 0.19, "share_on_the_guest": 0.2}, "lowest_empty_level": {"over_the_film's_valence_edge_eV": 3.2, "share_on_the_guest": 0.53}, "film's_strain_energy_eV": 11.95, "atoms_within_3.6_Å_of_the_guest_xyz": "O -0.03 -1.57 -0.68; O 1.59 0.28 0.92; O -0.62 1.18 -1.64; O -1.58 1.86 0.44; Si -1.45 -0.58 2.09; Si -1.03 2.68 -0.90; Si -1.53 0.40 -2.84; O 0.37 3.29 -0.39; Si 2.52 0.08 2.27; O -2.66 -0.43 -2.10; C -1.29 1.07 3.14; O -0.78 -1.75 3.04"}, "highest_top": {"distance_from_the_lowest_site_Å": 5.5, "film's_bonds_changed_since_then": {"broken": {"Si–Si": 1, "Si–C": 1, "Si–O": 1}, "made": {"Si–O": 3, "Si–Si": 1}}, "neighbours_Å": "O 2.05, O 2.06, C 2.31, O 2.37, Si 2.40, O 2.46, Si 2.56, O 2.73", "guest's_Bader_charge_e": 2.0, "cell's_moment_μB": 0, "highest_filled_level": {"over_the_film's_valence_edge_eV": 0.86, "share_on_the_guest": 0.34}, "lowest_empty_level": {"over_the_film's_valence_edge_eV": 2.15, "share_on_the_guest": 0.61}, "film's_strain_energy_eV": 9.72, "atoms_within_3.6_Å_of_the_guest_xyz": "O 0.30 -1.98 -0.41; O 0.43 0.27 -2.00; C -0.94 1.10 1.79; O -2.18 0.71 -0.58; Si 2.09 -0.30 -1.14; O -1.91 -1.28 0.87; Si 1.79 1.83 -0.02; O 0.43 2.63 -0.58; Si -2.62 -0.92 -0.58; Si -1.73 -0.49 2.35; Si -2.30 1.88 0.71; O -1.83 -1.74 -1.73; Si -0.37 -2.52 -1.80; O 2.87 1.12 -1.15; Si 0.15 -0.23 -3.57"}, "hops": [{"top_eV": 3.07, "neighbours_at_the_top_Å": "O 1.85, O 1.97, O 2.19, O 2.44, Si 2.50, O 2.54", "next_site_eV": 1.55, "neighbours_there_Å": "O 1.87, O 1.89, O 2.21, Si 2.28, O 2.29, O 2.61", "guest_moves_Å": 2.8, "film's_largest_move_Å": 2.1, "lesser_sites_passed": 3}, {"top_eV": 3.43, "neighbours_at_the_top_Å": "O 1.84, O 1.87, O 2.02, O 2.42, Si 2.48", "next_site_eV": 1.9, "neighbours_there_Å": "O 1.85, O 1.90, O 1.91, O 2.00, Si 2.73", "guest_moves_Å": 2.3, "film's_largest_move_Å": 3.5, "lesser_sites_passed": 2}, {"top_eV": 3.51, "neighbours_at_the_top_Å": "O 2.05, O 2.06, C 2.31, O 2.37, Si 2.40, O 2.46, Si 2.56, O 2.73", "next_site_eV": 1.61, "neighbours_there_Å": "O 1.84, O 1.95, C 2.24, O 2.42, Si 2.55, Si 2.70", "guest_moves_Å": 2.3, "film's_largest_move_Å": 3.1, "lesser_sites_passed": 6}, {"top_eV": 3.29, "neighbours_at_the_top_Å": "O 1.91, C 2.02, O 2.33, O 2.33, Si 2.44, Si 2.54", "next_site_eV": 0.75, "neighbours_there_Å": "O 1.86, O 1.89, O 2.11, C 2.30, O 2.53, O 2.92", "guest_moves_Å": 2.7, "film's_largest_move_Å": 2.7, "lesser_sites_passed": 8}, {"top_eV": 3.25, "neighbours_at_the_top_Å": "O 1.88, O 2.04, Si 2.27, O 2.30, O 2.35, C 2.55", "next_site_eV": 1.53, "neighbours_there_Å": "O 1.69, O 2.15, O 2.16, Si 2.48, Si 2.73, O 2.74", "guest_moves_Å": 2.9, "film's_largest_move_Å": 2.6, "lesser_sites_passed": 9}, {"top_eV": 3.0, "neighbours_at_the_top_Å": "O 1.79, O 2.12, O 2.29, Si 2.49", "next_site_eV": 2.32, "neighbours_there_Å": "O 1.84, O 2.00, Si 2.26, O 2.51, O 2.65", "guest_moves_Å": 1.1, "film's_largest_move_Å": 1.9, "lesser_sites_passed": 1}], "film's_bonds_changed_at_the_end": {"broken": {"Si–Si": 1, "Si–O": 2}, "made": {"Si–O": 3}}, "lasting_change_in_the_film_eV": -5.89}}, "cell 2": {"search": "14 paths that a learned potential proposed, 370 pulls (128 of them drawing together atoms of the film that had lost a bond) and 20 bands met 248 sites and 62 converged saddles, in 19,526 force calls, of which the last 7,474 gained little or nothing.", "barrier_eV": {"r²SCAN": 4.02, "r²SCAN+rVV10": 4.0, "PBEsol": 3.69, "HSE06": 4.14, "DD-PBE0": 4.33}, "r²SCAN": {"lowest_site": {"film's_bonds_changed": {"broken": {"Si–C": 1, "Si–O": 2}}, "neighbours_Å": "O 1.85, O 1.86, C 2.17, O 2.35, O 2.44, Si 2.50, O 2.63", "guest's_Bader_charge_e": 2.3, "cell's_moment_μB": 0, "highest_filled_level": {"over_the_film's_valence_edge_eV": 0.88, "share_on_the_guest": 0.31}, "lowest_empty_level": {"over_the_film's_valence_edge_eV": 3.08, "share_on_the_guest": 0.51}, "film's_strain_energy_eV": 10.19, "atoms_within_3.6_Å_of_the_guest_xyz": "O -1.47 -0.88 0.70; O 1.51 -0.90 0.60; C -0.37 0.60 -2.05; O -1.40 1.88 -0.08; O 1.47 1.84 -0.66; Si -0.38 -1.22 -2.15; O -0.05 1.64 2.05; Si -2.00 1.34 -1.58; Si 0.83 1.92 -2.24; Si -0.88 2.76 1.17; Si 2.03 -2.46 0.60; Si -3.09 -1.02 0.36; O 0.66 -3.24 0.24; C -3.44 0.31 -0.98"}, "highest_top": {"distance_from_the_lowest_site_Å": 3.7, "film's_bonds_changed_since_then": {"broken": {"Si–C": 2}, "made": {"Si–Si": 1, "Si–O": 2}}, "neighbours_Å": "O 2.15, C 2.17, O 2.18, C 2.21, O 2.24, C 2.70", "cell's_moment_μB": 2.0, "guest's_Hirshfeld_moment_μB": 1.21, "highest_filled_level": {"over_the_film's_valence_edge_eV": 1.42, "share_on_the_guest": 0.61}, "lowest_empty_level": {"over_the_film's_valence_edge_eV": 2.27, "share_on_the_guest": 0.26}, "film's_strain_energy_eV": 8.71, "atoms_within_3.6_Å_of_the_guest_xyz": "O -0.05 -1.61 -1.43; C -0.18 1.19 1.81; O -1.50 0.30 -1.55; C -1.77 -1.17 0.62; O 1.75 1.39 -0.08; Si -1.74 -1.35 -1.23; C 1.25 -2.10 1.16; Si 1.08 2.31 1.20; Si 0.31 -0.17 2.84; Si 0.84 -2.76 -0.55; Si -2.35 1.72 -0.73; Si -1.78 1.88 2.22; Si -3.34 -0.20 0.98; O 3.37 -0.11 1.22; Si 3.43 1.06 0.13"}, "hops": [{"top_eV": 2.84, "top_is": "the highest point of a pull or a band, as no saddle converged", "neighbours_at_the_top_Å": "O 1.81, O 2.06, O 2.09, Si 2.54", "next_site_eV": 1.17, "neighbours_there_Å": "O 1.90, C 2.27, C 2.31, O 2.38, Si 2.47, O 2.48, Si 2.75, O 2.95", "guest_moves_Å": 3.5, "film's_largest_move_Å": 3.0, "lesser_sites_passed": 3}, {"top_eV": 3.98, "neighbours_at_the_top_Å": "O 1.90, C 2.09, O 2.30, Si 2.34, C 2.34, C 2.44, Si 2.60", "next_site_eV": 1.22, "neighbours_there_Å": "C 2.07, O 2.20, C 2.25, C 2.32, O 2.33, O 2.37, Si 2.44, O 2.87", "guest_moves_Å": 4.2, "film's_largest_move_Å": 1.6, "lesser_sites_passed": 4}, {"top_eV": 4.02, "neighbours_at_the_top_Å": "O 2.15, C 2.17, O 2.18, C 2.21, O 2.24, C 2.70", "next_site_eV": 1.7, "neighbours_there_Å": "O 1.90, O 1.94, O 2.33, Si 2.61", "guest_moves_Å": 2.7, "film's_largest_move_Å": 1.5, "lesser_sites_passed": 3}, {"top_eV": 3.98, "top_is": "the highest point of a pull or a band, as no saddle converged", "neighbours_at_the_top_Å": "O 1.88, O 2.19, O 2.42, Si 2.59, Si 2.75", "next_site_eV": 0.61, "neighbours_there_Å": "O 1.92, O 2.01, O 2.03, O 2.03, Si 2.59, Si 2.74", "guest_moves_Å": 2.1, "film's_largest_move_Å": 1.7, "lesser_sites_passed": 2}, {"top_eV": 2.98, "neighbours_at_the_top_Å": "O 1.90, O 1.94, O 1.96, Si 2.63, Si 2.68, O 2.85", "next_site_eV": 0.59, "neighbours_there_Å": "O 1.88, O 1.91, O 1.92, Si 2.60, Si 2.78", "guest_moves_Å": 0.5, "film's_largest_move_Å": 2.5}, {"top_eV": 3.59, "neighbours_at_the_top_Å": "O 1.91, O 2.23, Si 2.27, O 2.33, O 2.40, O 2.43", "next_site_eV": 2.75, "neighbours_there_Å": "O 1.90, O 2.17, O 2.25, O 2.33, Si 2.44", "guest_moves_Å": 3.6, "film's_largest_move_Å": 2.2, "lesser_sites_passed": 6}], "film's_bonds_changed_at_the_end": {"broken": {"Si–O": 1}, "made": {"Si–C": 1, "Si–O": 2}}, "lasting_change_in_the_film_eV": 0.0}}, "cell 3": {"search": "13 paths that a learned potential proposed, 1180 pulls (239 of them drawing together atoms of the film that had lost a bond) and 33 bands met 521 sites and 62 converged saddles, in 46,471 force calls, of which the last 14,584 gained little or nothing.", "barrier_eV": {"r²SCAN": 7.92, "r²SCAN+rVV10": 7.78, "PBEsol": 6.98, "HSE06": 8.09, "DD-PBE0": 8.36}, "r²SCAN": {"lowest_site": {"film's_bonds_changed": {"broken": {"Si–O": 5}, "made": {"Si–O": 1}}, "neighbours_Å": "O 1.88, O 1.89, O 1.92, O 1.92, Si 2.73", "guest's_Bader_charge_e": 2.85, "cell's_moment_μB": 0, "highest_filled_level": {"over_the_film's_valence_edge_eV": 0.91, "share_on_the_guest": 0.17}, "film's_strain_energy_eV": 15.53, "atoms_within_3.6_Å_of_the_guest_xyz": "O 0.38 -1.51 -1.04; O 0.61 -0.21 1.77; O -0.48 1.64 -0.88; O -1.88 -0.32 0.21; Si 2.63 0.45 -0.56; O 0.19 2.82 1.19; Si -0.16 3.15 -0.36; Si 1.38 -2.68 -1.62; Si 1.62 0.19 3.02; Si -3.40 -0.63 -0.25; O 2.85 -0.12 -2.12"}, "highest_top": {"distance_from_the_lowest_site_Å": 8.0, "film's_bonds_changed_since_then": {"broken": {"Si–O": 9}, "made": {"Si–O": 12}}, "neighbours_Å": "O 1.83, O 1.89, O 2.17, O 2.19, O 2.63, Si 2.91", "guest's_Bader_charge_e": 2.47, "cell's_moment_μB": 0, "lowest_empty_level": {"over_the_film's_valence_edge_eV": 2.77, "share_on_the_guest": 0.66}, "film's_strain_energy_eV": 18.15, "atoms_within_3.6_Å_of_the_guest_xyz": "O 0.43 -0.95 -1.50; O 0.99 1.47 -0.64; O 1.41 0.58 1.54; O -1.47 -0.84 1.38; O 0.65 -1.81 1.80; Si 1.98 1.87 0.58; Si -1.54 2.39 -0.61; O -0.28 -3.07 0.01; Si 1.30 -0.69 2.76; Si -1.56 0.15 2.80; O -1.43 1.73 2.32; Si -1.10 -2.74 1.37; O 3.19 -1.14 -0.13; Si 0.92 -1.98 -2.72"}, "hops": [{"top_eV": 5.32, "top_is": "the highest point of a pull or a band, as no saddle converged", "neighbours_at_the_top_Å": "O 1.86, O 1.90, O 2.30, O 2.34, O 2.52, O 2.66, Si 2.80", "next_site_eV": 2.31, "neighbours_there_Å": "O 1.92, O 1.95, O 1.96, O 1.99, Si 2.52, O 2.75", "guest_moves_Å": 1.4, "film's_largest_move_Å": 1.3, "lesser_sites_passed": 2}, {"top_eV": 5.54, "neighbours_at_the_top_Å": "O 1.84, O 1.92, O 1.92, Si 2.46, O 2.94, O 2.94", "next_site_eV": 1.28, "neighbours_there_Å": "O 1.86, O 1.89, O 1.95, O 1.95, Si 2.54, O 2.58", "guest_moves_Å": 2.1, "film's_largest_move_Å": 2.4, "lesser_sites_passed": 1}, {"top_eV": 4.46, "top_is": "the highest point of a pull or a band, as no saddle converged", "neighbours_at_the_top_Å": "O 1.83, O 2.09, O 2.42, O 2.48", "next_site_eV": 2.66, "neighbours_there_Å": "O 1.83, O 1.93, O 1.97, O 2.27, Si 2.61", "guest_moves_Å": 5.0, "film's_largest_move_Å": 2.7, "lesser_sites_passed": 8}, {"top_eV": 7.41, "neighbours_at_the_top_Å": "O 1.94, O 1.97, O 1.98, Si 2.59", "next_site_eV": 4.66, "neighbours_there_Å": "O 1.90, O 1.93, O 1.98, O 2.48, Si 2.87", "guest_moves_Å": 0.7, "film's_largest_move_Å": 2.7, "lesser_sites_passed": 8}, {"top_eV": 7.92, "neighbours_at_the_top_Å": "O 1.83, O 1.89, O 2.17, O 2.19, O 2.63, Si 2.91", "next_site_eV": 4.08, "neighbours_there_Å": "O 1.83, O 1.87, O 1.96, O 2.28, O 2.57, Si 2.64", "guest_moves_Å": 1.9, "film's_largest_move_Å": 1.6, "lesser_sites_passed": 2}, {"top_eV": 7.53, "neighbours_at_the_top_Å": "O 1.84, O 1.86, O 1.91, O 2.43, Si 2.43, O 2.60", "next_site_eV": 6.11, "neighbours_there_Å": "O 1.82, O 1.87, O 1.91, O 2.22, Si 2.53", "guest_moves_Å": 4.0, "film's_largest_move_Å": 1.5, "lesser_sites_passed": 5}], "film's_bonds_changed_at_the_end": {"broken": {"Si–O": 9}, "made": {"Si–O": 11, "Si–Si": 1}}, "lasting_change_in_the_film_eV": -0.59}}}, "doubts": ["Some of these results are doubtful; see the notes after them."], "notes_on_the_results": {"doubts": ["In cell 1 the guest leaves the film damaged, so a lower way probably exists, which may be a collective one.", "In the single step over the highest top in cell 1, one of the film's atoms moves 0.8 Å, and the guest only 0.2 Å. That may be what frees the guest, or a lower chain may avoid it.", "At the highest top in cell 2, the state in r²SCAN, r²SCAN+rVV10, HSE06 and DD-PBE0 has a moment of about 2 μB, but the structure was found with 0.", "In cell 2 the guest leaves the film damaged, so a lower way probably exists, which may be a collective one."]}, "run_times": ["further relaxations at one charge, in r²SCAN at the searches' cutoff, in our DFT code, 3 runs (117 atoms): 94 to 111 s each on one H100.", "a stretch of the search for hops, in r²SCAN at the searches' cutoff, in our DFT code, 7 runs (117 atoms): 515 to 3,373 s each on one H100.", "searches for saddles and their ends with a learned potential, and not DFT, 6 runs (117 atoms): 303 to 815 s each on one shared H100.", "saddles from proposed paths, in r²SCAN at the searches' cutoff, in our DFT code, 3 runs (117 atoms): 329 to 503 s each on one H100.", "single points in r²SCAN, with the search for lower states, in our DFT code, 12 runs (116 to 117 atoms): 66 to 1,640 s each on 8 vCPUs (AMD EPYC 9755).", "single points in r²SCAN, then r²SCAN+rVV10, then PBEsol, with the search for lower states, in our DFT code, 8 runs (117 atoms): 243 to 782 s each on 8 vCPUs (AMD EPYC 9755).", "single points in HSE06, then DD-PBE0, with the search for lower states, in our DFT code, 8 runs (117 atoms): 30 to 81 s each on one H100.", "relaxations of the film with the guest taken out, in r²SCAN at the searches' cutoff, in our DFT code, 3 runs (116 atoms): 300 to 515 s each on 4 vCPUs (AMD EPYC 9755).", "bands that could complete a lower chain, in r²SCAN at the searches' cutoff, in our DFT code (117 atoms): 94 s on one H100."]}